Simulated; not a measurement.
{"formula": "Mg2RhSn", "space_group": "P6_3/mmc", "property": "orbital make-up of the electronic states", "method": {"name": "r²SCAN, with Löwdin's projections of the states", "program": "our DFT code", "known_error": "In our tests on 61 crystals, our DFT code and VASP agreed within 0.05 eV on a centre and 1 point on a share nine times in ten, but another choice of orbitals often changes a share by 10 to 60% of itself, and typically moves a centre by 0.1 eV, or by 0.3 for an early metal's d and 0.7 for a metal's p."}, "notes": ["Our DFT code projects the states on free atoms' orbitals, made orthogonal by Löwdin's method, and our own script averages over energy, so counts and shares are approximate.", "A shell's centre is the mean energy of the middle 80% of its filled states, over all its element's atoms, and its marks are the means around their 10% and 90% points. Its count includes its share of the bonds, so a formally empty shell has one too.", "Energies are from the Fermi level, and states are counted down to −12 eV, or −17 for Sn 5s and Sn 5p. A shell may have gaps between its marks, so its centre is a mean and needn't be a level. Weight in a distant band can pull a mark far out, and the centre too.", "Densities of states are of both spins, and are converged to about 5%, except beside narrow peaks and in dips. Those at the Fermi level are averaged over about 0.1 eV, so beside a steep edge they take in its tail.", "The rest of the states lies in shells that aren't named, such as most elements' outer s, or in no orbital, as between the atoms. Most metals' empty p shells aren't projected on, so their neighbours' counts and shares take in part of that weight.", "These states are calculated without spin–orbit coupling, which would split Sn 5p."], "values": {"filled_shells": {"Rh 4d": {"electrons_per_atom": 8.7, "centre_eV": -2.33, "lower_mark_eV": -3.9, "upper_mark_eV": -1.0}, "Sn 5s": {"electrons_per_atom": 1.6, "centre_eV": -7.81, "lower_mark_eV": -9.0, "upper_mark_eV": -3.3}, "Sn 5p": {"electrons_per_atom": 3.4, "centre_eV": -2.97, "lower_mark_eV": -5.1, "upper_mark_eV": -0.4}}, "states_at_the_fermi_level_per_eV_per_atom": 0.33, "mean_states_per_eV_per_atom_in_ranges_from_the_fermi_level": {"−1.5 to 0 eV": 0.55, "−0.3 to 0 eV": 0.49, "0 to 0.3 eV": 0.26, "0 to 1.5 eV": 0.23}, "shares_at_the_fermi_level_percent": {"Sn 5p": 39, "Rh 4d": 28, "Sn 5s": 3, "the rest": 30}, "states_at_the_fermi_level_per_eV_per_atom_of_its_element": {"Rh 4d": 0.37, "Sn 5s": 0.037, "Sn 5p": 0.51}}, "structure": {"cell": {"a": 4.529, "c": 8.64}, "sites": [["Mg", "4f", "1/3", "2/3", 0.5765], ["Rh", "2c", "1/3", "2/3", 0.25], ["Sn", "2b", 0, 0, 0.25]], "relaxed_in": "r²SCAN", "starting_structure": "a calculated one from the Open Quantum Materials Database"}, "ground_state": {"method": "r²SCAN", "program": "our DFT code", "energy_above_hull_meV_per_atom": 0, "magnetic_order": "none"}, "notes_on_the_results": {"notes": ["Within 1.5 eV of the Fermi level the density of states, per eV and atom and averaged over about 0.1 eV, is highest (0.65) at −1.30 eV. Within 1.5 eV of the Fermi level it is lowest (0.18) at +0.65 eV."]}, "run_times": {"this_property": ["Our DFT code, r²SCAN single point with density of states (8 atoms, 324 k-points, 2,312-point k-mesh for the density of states): 33 s on 4 vCPUs (AMD EPYC)."]}}